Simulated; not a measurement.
{"formula": "Ca3Zn3Ga8", "space_group": "Immm", "property": "orbital make-up of the electronic states", "method": {"name": "r²SCAN, with Löwdin's projections of the states", "program": "our DFT code", "known_error": "In our tests on 61 crystals, our DFT code and VASP agreed within 0.05 eV on a centre and 1 point on a share nine times in ten, but another choice of orbitals often changes a share by 10 to 60% of itself, and typically moves a centre by 0.1 eV, or by 0.3 for an early metal's d and 0.7 for a metal's p."}, "notes": ["Our DFT code projects the states on free atoms' orbitals, made orthogonal by Löwdin's method, and our own script averages over energy, so counts and shares are approximate.", "A shell's centre is the mean energy of the middle 80% of its filled states, over all its element's atoms, and its marks are the means around their 10% and 90% points. Its count includes its share of the bonds, so a formally empty shell has one too.", "In our tests against measurement (in arXiv:1505.05245 and arXiv:2007.11150), r²SCAN put the d states of Zn and Cd 1.6 to 3.2 eV too high.", "Energies are from the Fermi level, and states are counted down to −17 eV. A shell may have gaps between its marks, so its centre is a mean and needn't be a level. Weight in a distant band can pull a mark far out, and the centre too.", "Densities of states are of both spins, and are converged to about 5%, except beside narrow peaks and in dips. Those at the Fermi level are averaged over about 0.1 eV, so beside a steep edge they take in its tail.", "The rest of the states lies in shells that aren't named, such as most elements' outer s, or in no orbital, as between the atoms. Most metals' empty p shells aren't projected on, so their neighbours' counts and shares take in part of that weight.", "The empty d shell of Ca is projected on for the shares, and not for the counts.", "The d shell of Ca is wide enough to take in part of the neighbours' states, so its weight at the Fermi level can be too high."], "values": {"filled_shells": {"Zn 3d": {"electrons_per_atom": 10.0, "centre_eV": -7.81, "lower_mark_eV": -8.1, "upper_mark_eV": -7.4}, "Ga 4s": {"electrons_per_atom": 1.2, "centre_eV": -6.7, "lower_mark_eV": -9.9, "upper_mark_eV": -2.2}, "Ga 4p": {"electrons_per_atom": 2.6, "centre_eV": -3.4, "lower_mark_eV": -8.0, "upper_mark_eV": -0.9}}, "states_at_the_fermi_level_per_eV_per_atom": 0.26, "mean_states_per_eV_per_atom_in_ranges_from_the_fermi_level": {"−1.5 to 0 eV": 0.3, "−0.3 to 0 eV": 0.25, "0 to 0.3 eV": 0.26, "0 to 1.5 eV": 0.32}, "shares_at_the_fermi_level_percent": {"Ga 4p": 48, "Ca 3d": 23, "Ga 4s": 13, "Zn 3d": 1, "the rest": 15}, "states_at_the_fermi_level_per_eV_per_atom_of_its_element": {"Ca 3d": 0.28, "Zn 3d": 0.011, "Ga 4s": 0.06, "Ga 4p": 0.22}}, "structure": {"cell": {"a": 4.292, "b": 9.635, "c": 12.728}, "sites": [["Ca", "2a", 0, 0, 0], ["Ca", "4i", 0, 0, 0.3019], ["Zn", "2d", 0.5, 0, 0.5], ["Zn", "4h", 0, 0.188, 0.5], ["Ga", "8l", 0, 0.2828, 0.1432], ["Ga", "8l", 0, 0.3667, 0.3447]], "relaxed_in": "r²SCAN", "starting_structure": "a calculated one from the Alexandria database"}, "ground_state": {"method": "r²SCAN", "program": "our DFT code", "energy_above_hull_meV_per_atom": 46, "magnetic_order": "none"}, "notes_on_the_results": {"notes": ["Within 1.5 eV of the Fermi level the density of states, per eV and atom and averaged over about 0.1 eV, is highest (0.46) at the lower end of that range. Within 1.5 eV of the Fermi level it is lowest (0.23) at −0.50 eV."]}, "run_times": {"this_property": ["Our DFT code, r²SCAN single point with density of states, 2 runs (14 atoms, 9×9×9 k-mesh, 17×17×17 k-mesh for the density of states): 1.7 to 2.0 min each on 16 vCPUs (AMD EPYC).", "Of these, the runs added for the analysis of the shells (methods run: r²SCAN) used 33 vCPU-minutes.", "Of these, the runs added for the analysis of the Fermi level (methods run: r²SCAN) used 27 vCPU-minutes.", "A calculation may also rest on runs that weren't added for it."]}}